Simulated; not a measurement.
{"formula": "SbSeI", "space_group": "Pnma", "property": "the optical frequencies, with the atoms that move in each", "method": {"name": "lattice dynamics at Γ, starting from the crystal as relaxed in revPBE+D3", "program": "our DFT code", "run_in": "revPBE+D3", "as_run": ["Our DFT code calculated the vibrations at Γ by perturbation theory in revPBE+D3, for the relaxed crystal."], "in_general": "The harmonic frequencies at the zone centre of the primitive cell are calculated in the ground state's own method and magnetic order, for a metal or an insulator. They leave out the longitudinal shift, anharmonicity and the rest of the zone, so they can't show that a crystal is stable. Against 15 or more crystals' measurements, r²SCAN's and HSE06's highest frequency was typically 2 or 3% off, more if soft. Our DFT code gives the force constants, or VASP the forces on displaced atoms, from which our own scripts take them. The scripts impose the crystal's symmetry and the acoustic sum rule, and find the modes."}, "notes": ["Our DFT code calculated the vibrations at Γ by perturbation theory in revPBE+D3, for the relaxed crystal."], "structure": {"cell": {"a": 8.523, "b": 4.086, "c": 10.239}, "sites": [["Sb", "4c", 0.1301, 0.25, 0.1281], ["Se", "4c", 0.3319, 0.25, 0.4458], ["I", "4c", 0.0116, 0.25, 0.6698]], "relaxed_in": "revPBE+D3", "starting_structure": "a measured one from the Crystallography Open Database"}, "values": {"lowest_optical_vibration_at_Γ_in_cm⁻¹": 33, "highest_vibration_at_Γ_without_the_longitudinal_shift_in_cm⁻¹": 208}, "notes_on_the_results": {"notes": ["Optical vibrations at Γ in cm⁻¹, each with the element that has the largest share of its kinetic energy: 33 (63% Sb), 37 (49% I), 45 (48% I), 49 (50% Sb), 52 (84% Sb), 53 (54% I), 57 (78% Sb), 60 (50% I), 65 (75% I), 67 (81% I), 69 (85% I), 70 (72% I), 80 (55% I), 80 (90% I), 84 (87% I), 98 (48% Sb), 98 (49% I), 105 (56% I), 106 (48% Sb), 113 (44% I), 125 (37% Se), 134 (76% Se), 135 (78% Se), 145 (93% Se), 146 (90% Se), 176 (67% Se), 179 (66% Se), 185 (60% Se), 188 (51% Se), 203 (71% Se), 206 (62% Se), 206 (58% Se), 208 (71% Se). In a polar crystal these are the transverse frequencies.", "Each element's frequency in cm⁻¹, if one of its atoms moved in every primitive cell, all in step, with the other atoms held, as a root mean square over sites and directions: Sb 115, Se 152 and I 77. The root mean square of all the frequencies at Γ, with the three acoustic ones as zero, is 119 cm⁻¹."]}, "run_times": {"this_calculation": ["Our DFT code, revPBE+D3 DFPT Γ-point phonons with their ground state, 2 runs (12 atoms): 2.1 min (72 k-points) and 2.9 min (240 k-points) on 16 vCPUs (AMD EPYC)."]}}